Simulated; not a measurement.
{"what": "Modifying a surface, as before an etch: N replaced by O, on bare cubic TaN(100)", "coverage": "2 exchanges in the cell, which is 2.6 per nm², or 1/4 for each (1×1) cell of the unreconstructed face", "series": "The coverage changes, through 1, 2, 4, 6 and 8 in the cell.", "method": "Plane-wave PAW DFT in our DFT code, with a smooth cutoff centred on 570 eV, a shifted 4×4 mesh, a dipole correction, and Gaussian smearing of 0.2 eV, extrapolated to zero. Slabs and gases were relaxed in r²SCAN+rVV10. RPBE and rev-vdW-DF2 are single points on the r²SCAN+rVV10 structures and lattice, and of those only rev-vdW-DF2 has dispersion. The cell keeps the untreated lattice, so a modified layer can be strained. Energies have no zero-point, thermal or spin–orbit terms, and none is a barrier. Each slab's energy had a search for lower electronic states, spin-polarised ones included. Each gas is the lowest of a few shapes, in each functional's own lowest spin, which needn't be the measured ground state.", "starting_surface": "Ta₃₂N₃₂, over 77.0 Å². The slab was cut from the bulk crystal, with 4 atomic layers. The lowest 2 are held at the bulk's places.", "search": "Basin hopping with short anneals, on the learned potentials PET-MAD-XS and PET-MAD-S (1.6), which have no spin, tried 6,262 structures, with the added atoms on the surface, in its bonds and beneath it. The lowest structures at a lower coverage (repeated at other sites) and at a neighbouring coverage (after a further search) were also tried here, first on a learned potential. The structure shown was missed by this coverage's own search, and made by repeating a lower coverage's changes at other sites. The surface's own atoms could move, but none was added or lost beyond the exchange, which fixes only the net composition. A structure didn't count if a molecule had come off, if two like added atoms had bonded, if one lay among the held atoms, or if it stood over 6 Å above the starting top. DFT calculated 7 of them and relaxed 6, with PET-MAD-S choosing the optimiser's steps. DFT ranked them without spin, apart from the few that had a search for lower states. The lowest in this cell needn't be the real surface's form, nor one that it can reach.", "known_errors": "This surface's values haven't been checked against measurements. On elemental metals, r²SCAN+rVV10 overbound 14 measured adatoms by a mean 12% of their bonds (0.41 eV), and RPBE erred by 5%. Against nine measured enthalpies of reactions among main-group gases, the bare electronic energies were off by a mean 2% (0.16 eV) in r²SCAN+rVV10, 8% in RPBE, 5% in rev-vdW-DF2 and 2% in HSE06. Against four of tungsten's fluorides, which also lack spin–orbit coupling, r²SCAN+rVV10 overbound by a mean 7% (0.9 eV). Removal energies haven't been checked against measurements, and aren't etch rates. They can jump by several eV between coverages, with how well the hole heals. Of about 1,600 whose remaining atoms another calculation also reached, a fifth were over 10% lower with the rest in its lowest known form. RPBE's removal energies can be far below the others'. In one test each on Si, TiN and HfO₂, relaxing the slabs in RPBE at its own volume raised them by 1, 5 and 19% (up to 0.65 eV), which closed under a fifth of that difference. A second search, twice as hard and from another seed, ended over 0.05 eV a cell above or below the first in 3 of 78 plain overlayers, and in 33 of 76 rebuilt layers. Those 33 differed by a median 3% of the mean reaction energy (0.04 eV), and four by over 10%. On the same structures and one k-point, VASP differed from our DFT code by a mean 0.7% in both 173 reaction energies (0.01 eV) and 100 removal energies (0.03 eV). Lower structures can still have been missed. A rebuilt layer's shift of levels depends on the structure that its search ended in, which all the methods share. In 76 such layers a second search moved it by a mean 22% (0.24 eV) in r²SCAN+rVV10, and by up to 2 eV, with a change of sign. It moved 78 plain overlayers' shifts by a mean 4%, and seven of those by 0.05 to 0.5 eV. We relaxed four structures on this face again in r²SCAN+rVV10, on a slab with two more free layers. That lowered their mean reaction energies by 1 to 6% (0.06 to 0.30 eV), and moved their changes of the work function by at most 8%. The thicker slab needn't be converged either.", "doubts": ["Some of these results are doubtful; see the notes after them."], "lowest_structure_in_r²SCAN+rVV10": "Back bonds broken in the cell, besides those of the atoms that were exchanged: 2. Added atoms that lie beneath a neighbour: 0.", "reaction_energies_eV (negative is downhill)": [{"reaction": "N(surface) + H₂O(g) + 1/2 H₂(g) → O(surface) + NH₃(g)", "mean_from_the_starting_surface": {"r²SCAN+rVV10": -1.39, "RPBE": -1.57, "rev-vdW-DF2": -0.98}, "methods_on_its_sign": "they agree", "mean_from_1_to_2_in_the_cell": {"r²SCAN+rVV10": -1.46, "RPBE": -1.62, "rev-vdW-DF2": -1.09}}, {"reaction": "N(surface) + 1/2 O₂(g) → O(surface) + 1/2 N₂(g)", "mean_from_the_starting_surface": {"r²SCAN+rVV10": -2.88, "RPBE": -3.12, "rev-vdW-DF2": -2.56}, "methods_on_its_sign": "they agree"}], "taking_off_an_atom": {"about": "The energy to take one atom of the surface into the gas, alone or with ligands from within 5 Å. PET-MAD-S ranked up to 12 unlike atoms that have enough within that reach, mostly with only their own and the nearest others, and DFT relaxed what the easiest of those left behind. That had no further search, so each value is an upper bound on its reaction's energy in this cell. A lone atom was taken from a modified site. Bonds and moves are net changes, since a like atom can drop into the hole. Only these products were tried.", "from_this_surface": [{"leaves_as": "TaO(g)", "its_unpaired_electrons_in_r²SCAN+rVV10": 1, "energy_eV": {"r²SCAN+rVV10": 6.85, "RPBE": 5.41, "rev-vdW-DF2": 6.66}, "methods_on_the_sign": "they agree", "bonds_cut": {"Ta–N": 5, "Ta–O": 1}, "its_ligands": "It had none of its 1 ligand, and took 1 from other atoms.", "atoms_tried": 4, "largest_move_of_the_rest_Å": 0.62, "doubts": ["Some of these results are doubtful; see the notes after them."], "notes_on_the_results": {"doubts": ["It's magnetic in r²SCAN+rVV10 (1.2 μB over all atoms) but hardly or not at all in RPBE, so that may be r²SCAN's known excess of magnetism."]}}, {"leaves_as": "TaO₂(g)", "its_unpaired_electrons_in_r²SCAN+rVV10": 1, "energy_eV": {"r²SCAN+rVV10": 6.82, "RPBE": 5.13, "rev-vdW-DF2": 6.31}, "methods_on_the_sign": "they agree", "bonds_cut": {"Ta–N": 5, "Ta–O": 2}, "its_ligands": "It had none of its 2 ligands, and took 2 from other atoms.", "atoms_tried": 3, "largest_move_of_the_rest_Å": 0.63, "doubts": ["Some of these results are doubtful; see the notes after them."], "notes_on_the_results": {"doubts": ["It's magnetic in r²SCAN+rVV10 (1.1 μB over all atoms) but hardly or not at all in RPBE, so that may be r²SCAN's known excess of magnetism."]}}, {"leaves_as": "NO(g)", "its_unpaired_electrons_in_r²SCAN+rVV10": 1, "energy_eV": {"r²SCAN+rVV10": 7.93, "RPBE": 6.63, "rev-vdW-DF2": 7.52}, "methods_on_the_sign": "they agree", "bonds_cut": {"Ta–N": 5, "Ta–O": 1}, "its_ligands": "It had none of its 1 ligand, and took 1 from other atoms.", "atoms_tried": 2, "largest_move_of_the_rest_Å": 0.64, "doubts": ["Some of these results are doubtful; see the notes after them."], "notes_on_the_results": {"doubts": ["It's magnetic in r²SCAN+rVV10 (1.6 μB over all atoms) but hardly or not at all in RPBE, so that may be r²SCAN's known excess of magnetism."]}}], "from_the_starting_surface": [{"leaves_as": "Ta(g)", "its_unpaired_electrons_in_r²SCAN+rVV10": 3, "energy_eV": {"r²SCAN+rVV10": 9.05, "RPBE": 7.91, "rev-vdW-DF2": 9.18}, "methods_on_the_sign": "they agree", "bonds_cut": {"Ta–N": 5}, "atoms_tried": 1, "largest_move_of_the_rest_Å": 0.29}]}, "the_modified_layer": {"about": "All in r²SCAN+rVV10, as means over each group. For the surface's own atoms, two numbers are the values before and after the modification. Bonds are judged by distance. A back bond joins two of the starting surface's atoms, other than H and terminal groups, and counts as broken once it's 25% longer or another atom has gone into it. ICOHP (more negative for a stronger covalent bond, and not a bond energy) and the bond order ICOBI come from our DFT code's own, still provisional projection, and compare only between bonds of the same elements. Bader's charges are left out where their basins are in doubt. Löwdin's depend on the projection, and show only trends.", "added_atoms": [{"atoms": "2 O, bonded to 1 Ta", "height_over_those_Å": 1.72, "Bader_charge_e": -0.98, "Löwdin_charge_e": -0.5, "O–Ta": {"length_Å": 1.723, "ICOHP_eV": -12.48, "ICOBI": 1.97}}], "lowest_and_highest_added_atom_over_the_starting_top_Å": [1.95, 1.95], "mean_distance_to_the_nearest_like_added_atom_Å": {"O": 6.2}, "the_surface's_atoms": [{"atoms": "2 Ta, bonded to 1 O of the added atoms", "rise_Å": 0.57, "Bader_charge_e": [1.9, 2.49], "change_of_Löwdin_charge_e": 0.34, "back_bonds_an_atom": {"before": 5.0, "kept": 4.0, "broken": 1.0}, "kept_back_bonds": {"to": "N", "length_Å": [2.22, 2.21], "ICOHP_eV": [-3.91, -3.87], "ICOBI": [0.539, 0.51]}}], "broken_back_bonds_in_the_cell": 2, "the_cell's_net_and_summed_absolute_moments_μB": {"after": [1.1, 1.1], "note": "1.0 of that last sum lies on the held atoms at the slab's back, and not in the modified layer."}}, "levels_eV": {"work_function_before_and_after": {"r²SCAN+rVV10": [3.12, 4.59], "RPBE": [2.94, 4.41], "rev-vdW-DF2": [3.52, 4.89]}, "its_change": {"r²SCAN+rVV10": 1.47, "RPBE": 1.47, "rev-vdW-DF2": 1.37}}, "other_structures": {"others_that_r²SCAN+rVV10_relaxed_to_within_0.01_to_0.2_eV_a_cell": 1, "some_with_other_sites_or_bonds (which needn't be the next lowest)": [{"r²SCAN+rVV10_energy_above_this_one_eV_a_cell": 0.73, "added_atoms": "2 O bonded to 2 Ta. Broken bonds of the surface's own: 0."}]}, "structure": {"about": "Relaxed in r²SCAN+rVV10, in Cartesian Å, and without its 32 deepest atoms.", "cell": [[8.774, 0.0, 0.0], [0.0, 8.774, 0.0], [0.0, 0.0, 26.0]], "added": ["O 6.53 2.24 10.74", "O 2.15 6.63 10.73"], "others": ["Ta 6.59 2.19 9.01", "Ta 2.20 6.57 9.01", "N 4.35 6.58 8.66", "N 8.73 2.20 8.66", "N 6.58 0.04 8.66", "N 2.19 4.43 8.66", "N 2.23 8.77 8.57", "N 6.61 4.39 8.57", "N 4.39 2.16 8.57", "N 0.00 6.55 8.57", "Ta 0.00 8.77 8.43", "Ta 4.39 4.39 8.43", "Ta 0.03 4.35 8.40", "Ta 4.42 8.74 8.40", "Ta 2.13 2.25 8.39", "Ta 6.52 6.64 8.39", "N 8.77 4.39 6.43", "N 4.38 0.00 6.43", "N 2.21 6.57 6.42", "N 6.60 2.18 6.42", "Ta 0.01 2.01 6.41", "Ta 4.40 6.39 6.41", "Ta 6.77 8.76 6.41", "Ta 2.38 4.37 6.41", "Ta 6.39 4.36 6.38", "Ta 2.00 8.74 6.38", "Ta 4.42 2.38 6.38", "Ta 0.03 6.77 6.38", "N 2.24 2.15 6.35", "N 6.63 6.53 6.35"]}, "notes_on_the_results": {"doubts": ["It's magnetic in r²SCAN+rVV10 (1.1 μB over all atoms) but hardly or not at all in RPBE, so that may be r²SCAN's known excess of magnetism."]}, "run_times": ["r²SCAN+rVV10 relaxation of the starting surface in our DFT code, with other functionals' single points (64 atoms): 1,971 s on 16 vCPUs (AMD EPYC).", "r²SCAN+rVV10 relaxations of a gas in our DFT code, with other functionals' single points, 9 runs (1 to 4 atoms): 29 to 1,274 s each on 8 vCPUs (AMD EPYC).", "relaxations with the treatment undone, on the learned potential PET-MAD-S (1.6): 43 s on 32 vCPUs (Intel Xeon 6975P-C).", "r²SCAN+rVV10 relaxations of the surfaces that products leave behind, in our DFT code, with other functionals' single points, 3 runs (61 to 63 atoms): 1,240 to 14,291 s each on 32 vCPUs (AMD EPYC, AMD EPYC 9755, Intel Xeon 6975P-C).", "basin hopping on the learned potentials PET-MAD-XS and PET-MAD-S (1.6), 3 runs (64 atoms): 636 to 902 s each on 16 vCPUs (AMD EPYC).", "r²SCAN+rVV10 relaxations of a coverage's candidates in our DFT code, with other functionals' single points, 2 runs (64 atoms): 4,065 to 6,895 s each on 32 vCPUs (AMD EPYC, Intel Xeon 6975P-C).", "relaxations with a learned potential, and not DFT, 2 runs (64 atoms): 1 to 2 s each on one shared H100."]}